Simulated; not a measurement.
{"formula": "Pd2MnGe", "space_group": "Fm-3m", "property": "surface energy and work function", "of": {"face": "(1 1 1)", "terminations": ["Pd, with Ge at 0.89 Å beneath it as cut", "Mn, with Pd at 0.89 Å beneath it as cut"]}, "method": {"name": "r²SCAN on a slab", "program": "dft", "known_error": "In our r²SCAN tests on four faces of Fe and Ni, work functions were 0.25 to 1.0 eV too low, and Fe's mean surface energy matched measurement; other magnets' are untested."}, "notes": ["The slab was started in the crystal's magnetic order, and no other was tried at the face.", "The surface stress is rough: in our test on one face of a metal, it went from 0.8 to 1.9 N/m with the mesh and the thickness.", "The moments are sizes, for each element's outermost atoms, however deep those lie. Each is within a sphere whose radius is about 0.4 of its atom's shortest bond, so a change in that bond at the face changes the value by that alone.", "The cut breaks 24.1 Pd–Mn (2.68 Å), 18.1 Mn–Ge (3.09 Å), 18.1 Pd–Pd (3.09 Å) and 12.1 Pd–Ge (2.68 Å) bonds per nm², for the two new faces together.", "The slab's two sides differ, so its energy and stress are their means, and any pair of numbers is in the order of the terminations.", "The slab is bare and stoichiometric. A learned potential (PET-OMat) chose its cut and starting positions, from which r²SCAN relaxed it, with its middle held. A reconstruction may have been missed, and no other thickness was tried.", "The remaining notes are on the crystal's structure and ground state.", "r²SCAN can give a metal moments that are too large, or that the real one lacks, and can choose the wrong order."], "values": {"mean_surface_energy_J_per_m2": 1.26, "work_function_eV": [4.35, 3.66], "mean_tensile_surface_stress_averaged_over_directions_N_per_m": 2.4, "outer_atoms_move_out_from_slab_middle_A": [{"Pd": -0.27}, {"Mn": -0.07}], "moment_within_spheres_of_topmost_atoms_μB": [{"Mn": 4.03}, {"Mn": 4.32}], "their_moment_within_spheres_in_the_crystal_μB": [{"Mn": 4.11}, {"Mn": 4.11}]}, "structure": {"cell": {"a": 6.187}, "sites": [["Pd", "8c", 0.25, 0.25, 0.25], ["Mn", "4a", 0, 0, 0], ["Ge", "4b", 0.5, 0.5, 0.5]], "relaxed_in": "r²SCAN", "starting_structure": "a calculated one from the Materials Project", "slab": {"atoms": 12, "thickness_A": 10.7, "surface_cell": {"a": 4.37, "b": 4.37, "gamma": 120.0}}}, "ground_state": {"method": "r²SCAN", "program": "dft", "energy_above_hull_meV_per_atom": 63, "magnetic_order": "ferromagnetic"}, "notes_on_the_results": {"notes": ["Another cut of this face gives 1.3 J/m²."]}, "run_times": {"this_property": ["The learned potential PET-OMat, first guess at the structure, which DFT may not use (4 atoms): 9 s on 4 vCPUs (Intel Xeon).", "The learned potential PET-OMat, screening and relaxations of candidate slabs, 3 runs (at most 96 atoms): from 35 s (1 face) to 2.0 min (8 faces) on 16 vCPUs (AMD EPYC), summing to 3.4 min.", "r²SCAN relaxation in a fixed cell (20 atoms, 54 k-points, spin-polarised, cell with vacuum, 4 steps): 75 s on 4 vCPUs (Intel Xeon 6975P-C).", "r²SCAN relaxation in a fixed cell, 4 runs (spin-polarised, cell with vacuum): from 24 s (12 atoms, 81 k-points, 5 steps) to 84 s (32 atoms, 45 k-points, 5 steps) on 16 vCPUs, summing to 3.6 min.", "r²SCAN single point, 6 runs (spin-polarised): from 80 s (4 atoms, 3,211 k-points) to 6.6 min (24 atoms, 104 k-points, cell with vacuum) on 4 vCPUs, summing to 17 min.", "r²SCAN single point, 4 runs (spin-polarised): from 23 s (12 atoms, 169 k-points, cell with vacuum) to 1.7 min (32 atoms, 91 k-points, cell with vacuum) on 16 vCPUs (AMD EPYC), summing to 3.8 min.", "Together these used 4.1 vCPU-hours.", "These runs were for 5 cuts of its faces together."]}}